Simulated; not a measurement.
{"formula": "SrLaAg10", "space_group": "Pmmm", "property": "orbital make-up of the electronic states", "method": {"name": "r²SCAN, with Löwdin's projections of the states", "program": "our DFT code", "known_error": "In our tests on 61 crystals, our DFT code and VASP agreed within 0.05 eV on a centre and 1 point on a share nine times in ten, but another choice of orbitals often changes a share by 10 to 60% of itself, and typically moves a centre by 0.1 eV, or by 0.3 for an early metal's d and 0.7 for a metal's p."}, "notes": ["Our DFT code projects the states on free atoms' orbitals, made orthogonal by Löwdin's method, and our own script averages over energy, so counts and shares are approximate.", "A shell's centre is the mean energy of the middle 80% of its filled states, over all its element's atoms, and its marks are the means around their 10% and 90% points. Its count includes its share of the bonds, so a formally empty shell has one too.", "Energies are from the Fermi level, and states are counted down to −12 eV, or −17 for La 5d. A shell may have gaps between its marks, so its centre is a mean and needn't be a level. Weight in a distant band can pull a mark far out, and the centre too.", "Densities of states are of both spins, and are converged to about 5%, except beside narrow peaks and in dips. Those at the Fermi level are averaged over about 0.1 eV, so beside a steep edge they take in its tail.", "The empty d shell of Sr is projected on for the shares, and not for the counts.", "The d shells of Sr and La are wide enough to take in part of the neighbours' states, so their weight in the filled states and at the Fermi level can be too high.", "The f shell of La is empty in the free atom, so its count is mixed in from other states, and its weight in the filled states and at the Fermi level depends much on the projection."], "caution": "Some of these results are doubtful; see the notes after them.", "values": {"filled_shells": {"La 5d": {"electrons_per_atom": 2.2, "centre_eV": -2.25, "lower_mark_eV": -5.7, "upper_mark_eV": -0.2}, "La 4f": {"electrons_per_atom": 0.1, "centre_eV": -2.4, "lower_mark_eV": -5.7, "upper_mark_eV": -0.2}, "Ag 4d": {"electrons_per_atom": 9.9, "centre_eV": -4.93, "lower_mark_eV": -6.1, "upper_mark_eV": -3.7}}, "states_at_the_fermi_level_per_eV_per_atom": 0.49, "mean_states_per_eV_per_atom_in_ranges_from_the_fermi_level": {"−1.5 to 0 eV": 0.32, "−0.3 to 0 eV": 0.44, "0 to 0.3 eV": 0.53, "0 to 1.5 eV": 1.01}, "shares_at_the_fermi_level_percent": {"La 5d": 26, "Sr 4d": 12, "Ag 4d": 11, "La 4f": 2, "the rest": 50}, "states_at_the_fermi_level_per_eV_per_atom_of_its_element": {"Sr 4d": 0.68, "La 5d": 1.53, "La 4f": 0.11, "Ag 4d": 0.063}}, "structure": {"cell": {"a": 4.628, "b": 5.669, "c": 9.796}, "sites": [["Sr", "1a", 0, 0, 0], ["La", "1g", 0, 0.5, 0.5], ["Ag", "1d", 0.5, 0, 0.5], ["Ag", "1f", 0.5, 0.5, 0], ["Ag", "2q", 0, 0, 0.3352], ["Ag", "2r", 0, 0.5, 0.1684], ["Ag", "4v", 0.5, 0.2528, 0.2535]], "relaxed_in": "r²SCAN", "starting_structure": "a calculated one from the Alexandria database"}, "ground_state": {"method": "r²SCAN", "program": "our DFT code", "energy_above_hull_meV_per_atom": 20, "magnetic_order": "none"}, "notes_on_the_results": {"notes": ["Within 1.5 eV of the Fermi level the density of states, per eV and atom and averaged over about 0.1 eV, is highest (3.49) at +1.45 eV. Within 1.5 eV of the Fermi level it is lowest (0.23) at the lower end of that range.", "The rest of the states lies in shells that aren't named, such as most elements' outer s, or in no orbital, as between the atoms. At the Fermi level it is so large that the named shells are a poor description. Most metals' empty p shells aren't projected on, so their neighbours' counts and shares take in part of that weight."]}, "run_times": {"this_property": ["Our DFT code, r²SCAN single point with density of states, 2 runs (12 atoms, 192 k-points, 1,176-point k-mesh for the density of states): 38 to 42 s each on 16 vCPUs (AMD EPYC).", "Of these, the runs added for the analysis of the shells (methods run: r²SCAN) used 11 vCPU-minutes.", "Of these, the runs added for the analysis of the Fermi level (methods run: r²SCAN) used 10 vCPU-minutes.", "A calculation may also rest on runs that weren't added for it."]}}